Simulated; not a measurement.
{"formula": "NbVO4", "space_group": "C2/c", "property": "magnetic ground state among collinear orders", "method": {"name": "r²SCAN+U (U = 1 eV on V)", "program": "dft", "known_error": "On oxides and halides with a U in our tests, it told rightly whether a magnet has a net moment or is an antiferromagnet in 158 of 184, missed measured ordered moments by 0.3 μB on average, and gave an order to 10 of 11 that really have none. Its competing phases and elements may have used any of our builds. Put on one zero, their energies agreed within 0.13 meV per atom in nine of ten, but about one magnetic run in fifty ended in another state."}, "notes": ["The moments are spins alone, and a site's is that within a sphere whose radius is about 0.4 of its atom's shortest bond.", "In our tests on oxides, the gap in r²SCAN with a U missed measured ones by 0.5 eV on average, and was about as often too wide as too narrow."], "caution": "Some of these results are doubtful; see the notes after them.", "structure": {"cell": {"a": 6.596, "b": 10.305, "c": 4.872, "beta": 132.5}, "sites": [["Nb", "4e", 0, 0.1314, 0.25], ["V", "4e", 0, 0.5975, 0.25], ["O", "8f", 0.199, 0.2905, 0.6786], ["O", "8f", 0.2384, 0.0357, 0.7364]], "relaxed_in": "r²SCAN+U (U = 1 eV on V)", "starting_structure": "a calculated one from the Materials Project"}, "values": {"magnetic_order": "antiferromagnetic", "kind_of_order_is_decided_in_this_method": true, "net_moment_μB_per_formula_unit": 0.0, "site_moments_μB": {"V": [1.49, -1.49]}, "list_of_orders": [{"order": "the ground state's order (spins opposed in half of the V–V pairs at 3.16 Å, none at 3.98 Å and 2/3 at 6.12 Å)", "energy_meV_per_magnetic_atom": -0.9}, {"order": "parallel spins", "energy_meV_per_magnetic_atom": 0}, {"order": "spins opposed in half of the V–V pairs at 3.16 Å, half at 3.98 Å and 1/6 at 6.12 Å", "energy_meV_per_magnetic_atom": 0.3}, {"order": "spins opposed in half of the V–V pairs at 3.16 Å, all at 3.98 Å and 1/3 at 6.12 Å", "energy_meV_per_magnetic_atom": 0.5}, {"order": "spins opposed in all of the V–V pairs at 3.16 Å, none at 3.98 Å and 2/3 at 6.12 Å", "energy_meV_per_magnetic_atom": 1.1}]}, "ground_state": {"method": "r²SCAN+U", "program": "dft", "energy_above_hull_meV_per_atom": 78}, "notes_on_the_results": {"notes": ["By their coarse meshes of k-points, the list's energies can be several meV off.", "The crystal lies 78 meV per atom above another structure of this formula, one from OQMD in space group C2/m.", "Spins are opposed in half of the V–V pairs at 3.16 Å and in none at 3.98 Å. The spins form (1 1 −1) layers 1.3 to 3.1 Å apart, two up and two down.", "This is the lowest state found from 12 collinear starts. The list's distances and energies, per V, are from rougher runs with fewer k-points, on the structure relaxed from parallel spins. With the full k-points, and relaxed only where that promised a gain, this state lies 0.9 meV per V below parallel spins. Relaxing this order promised next to no gain, so its structure is the one to which the parallel start relaxed. The list leaves out further states, from +0.8 up.", "The electrons with a U may settle in several states, and this is the lowest that a search found in this cell."]}}